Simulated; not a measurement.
{"formula": "Sr5In4Sn", "space_group": "P4/mmm", "property": "orbital make-up of the electronic states", "method": {"name": "r²SCAN, with Löwdin's projections of the states", "program": "our DFT code", "known_error": "In our tests on 61 crystals, our DFT code and VASP agreed within 0.05 eV on a centre and 1 point on a share nine times in ten, but another choice of orbitals often changes a share by 10 to 60% of itself, and typically moves a centre by 0.1 eV, or by 0.3 for an early metal's d and 0.7 for a metal's p."}, "notes": ["Our DFT code projects the states on free atoms' orbitals, made orthogonal by Löwdin's method, and our own script averages over energy, so counts and shares are approximate.", "A shell's centre is the mean energy of the middle 80% of its filled states, over all its element's atoms, and its marks are the means around their 10% and 90% points. Its count includes its share of the bonds, so a formally empty shell has one too.", "Energies are from the Fermi level, and states are counted down to −17 eV. A shell may have gaps between its marks, so its centre is a mean and needn't be a level. Weight in a distant band can pull a mark far out, and the centre too.", "Densities of states are of both spins, and are converged to about 5%, except beside narrow peaks and in dips. Those at the Fermi level are averaged over about 0.1 eV, so beside a steep edge they take in its tail.", "The rest of the states lies in shells that aren't named, such as most elements' outer s, or in no orbital, as between the atoms. Most metals' empty p shells aren't projected on, so their neighbours' counts and shares take in part of that weight.", "The empty d shell of Sr is projected on for the shares, and not for the counts.", "The d shell of Sr is wide enough to take in part of the neighbours' states, so its weight at the Fermi level can be too high.", "These states are calculated without spin–orbit coupling, which would split In 5p and Sn 5p."], "values": {"filled_shells": {"In 5s": {"electrons_per_atom": 1.6, "centre_eV": -5.16, "lower_mark_eV": -6.1, "upper_mark_eV": -3.0}, "In 5p": {"electrons_per_atom": 2.6, "centre_eV": -1.22, "lower_mark_eV": -3.4, "upper_mark_eV": -0.3}, "Sn 5s": {"electrons_per_atom": 1.8, "centre_eV": -7.06, "lower_mark_eV": -7.8, "upper_mark_eV": -4.7}, "Sn 5p": {"electrons_per_atom": 3.6, "centre_eV": -1.62, "lower_mark_eV": -2.9, "upper_mark_eV": -0.4}}, "states_at_the_fermi_level_per_eV_per_atom": 0.51, "mean_states_per_eV_per_atom_in_ranges_from_the_fermi_level": {"−1.5 to 0 eV": 0.69, "−0.3 to 0 eV": 0.54, "0 to 0.3 eV": 0.47, "0 to 1.5 eV": 0.54}, "shares_at_the_fermi_level_percent": {"In 5p": 45, "Sr 4d": 34, "Sn 5p": 13, "In 5s": 4, "Sn 5s": 1, "the rest": 4}, "states_at_the_fermi_level_per_eV_per_atom_of_its_element": {"Sr 4d": 0.34, "In 5s": 0.049, "In 5p": 0.56, "Sn 5s": 0.047, "Sn 5p": 0.65}}, "structure": {"cell": {"a": 4.051, "c": 20.337}, "sites": [["Sr", "1a", 0, 0, 0], ["Sr", "2g", 0, 0, 0.1997], ["Sr", "2g", 0, 0, 0.4008], ["In", "2h", 0.5, 0.5, 0.1021], ["In", "2h", 0.5, 0.5, 0.2963], ["Sn", "1d", 0.5, 0.5, 0.5]], "relaxed_in": "r²SCAN", "starting_structure": "a calculated one from the Alexandria database"}, "ground_state": {"method": "r²SCAN", "program": "our DFT code", "energy_above_hull_meV_per_atom": 75, "magnetic_order": "none"}, "notes_on_the_results": {"notes": ["Within 1.5 eV of the Fermi level the density of states, per eV and atom and averaged over about 0.1 eV, is highest (1.00) at −1.35 eV. It stays above half of that from −1.78 to +0.03 eV, which reaches beyond those 1.5 eV. Within 1.5 eV of the Fermi level it is lowest (0.45) at +0.25 eV."]}, "run_times": {"this_property": ["Our DFT code, r²SCAN single point with density of states, 2 runs (10 atoms, 243 k-points, 1,024-point k-mesh for the density of states): 21 to 26 s each on 16 vCPUs (AMD EPYC).", "Of these, the runs added for the analysis of the shells (methods run: r²SCAN) used 6.9 vCPU-minutes.", "Of these, the runs added for the analysis of the Fermi level (methods run: r²SCAN) used 5.6 vCPU-minutes.", "A calculation may also rest on runs that weren't added for it."]}}